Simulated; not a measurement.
{"material": "amorphous AlN", "defect": "interstitial Ag", "method": "These results are calculated by density functional theory, in the hybrid HSE06 unless a key names another functional. The film is modelled by 6 periodic cells, with no surface, which were chosen from 12 for a low energy and a wide gap. First the learned potential PET-MAD-S 1.6 quenched them from the melt at about 100 K/ps, with springs to keep hot anions from pairing. r²SCAN then aged each by keeping whichever of over 100 local disturbances lowered it, and r²SCAN+rVV10 relaxed it to zero stress. Plain r²SCAN then relaxed its atoms once more. Each site is a random hollow of a cell. The film only relaxes about the defect, and isn't melted or annealed with it, so an impurity that was there during growth may be bonded otherwise. The search can move the defect by a bond or more, and to another place at each charge. Our plane-wave PAW DFT code relaxed each charge at fixed volume and spin, first in r²SCAN (500 eV) from distorted starts and from the neighbouring charges' structures, and then in HSE06 (450 eV) from the best of those, and at some sites also from the bond that two holes make in the cell with nothing added, at the k-point (¼, ¼, ¼), with Γ too for the band edges. Spin–orbit coupling and zero-point motion are left out. Charged cells have Kumagai and Oba's correction, and vertical levels that of Gake et al., both in our own code, with the film's dielectric constants from perturbation theory in r²SCAN, at Γ in one to three of its cells. A carrier that is trapped away from the defect gets a point charge of its own, even in a neutral cell. Where such a neutral has one pair and no spin, the defect's point charge is shifted by the dipole of the ions' moves. With a distant carrier the correction is rough, and can be off by more than the error stated below.", "known_error": "In our tests, mostly on vacancies, H and main-group guests in oxides and nitrides, a site's thermodynamic level in HSE06 moved by 0.05 eV in VASP at the same structures (root mean square), by 0.2 in a cell four times as large, and by 0.2 with 60% more starts, which moved a mean of six sites by 0.1. Most hardly moved, and a few by 1 eV or more. Those starts moved HSE06's vertical levels by 0.4 eV, and formation energies in both HSE06 and r²SCAN by 0.2, apart from two sites in Si₃N₄. Where we compared them, HSE06's gaps of such cells lay from about 1.5 eV under measured ones (SiO₂ and AlN) to about 1 over (Nb₂O₅), so whether a level near an edge is in a real film's gap isn't settled.", "check_against_measurements": "We found no measured level of an identified defect in an amorphous nitride. In HSE06, eleven vertical levels in amorphous oxides were 0.9 eV from measured absorption, photoemission and detrapping energies (root mean square), which misses our bar of 0.6, though an absorption also has the attraction that these leave out. The error in a change was 1.2 eV, against 2.1 for predicting none. HSE06's thermodynamic levels in two silicate glasses failed against redox potentials in melts: under 80% of pairs were in order, and changes were worse than predicting none. A melt compensates each charge and these cells don't, and the errors follow the defect's charge, by about 1 eV for each unit.", "definitions": "A level is the Fermi level at which two relaxed charges are equal in energy, whatever barrier lies between them. A vertical level keeps the atoms of its first charge, and has no attraction between electron and hole. Each method's edges are its own highest filled and lowest empty levels of the same cell with nothing added. They can be tail states, and they and the film's own traps can lie on the miscoordinated atoms that a fast quench leaves. U is the level at which a charge gains an electron less that at which it loses one. It is given only at sites where every carrier is on or beside the defect, and the spin on the Ag changes in both steps with no bond between anions made or broken, so its mean needn't be the difference of the mean levels. A carrier counts as spread if under about half of it lies in a sphere of 15 atoms' volume. So small a cell can't hold a shallow, hydrogen-like state. A state with no unpaired electron is spin-restricted. Some vertical levels' final states were also tried with two unpaired electrons, of parallel or opposed spins, and the lowest that is on or beside the defect counts. Each method has its own state of each charge, which is the lowest that it found before any correction, except that one with a spread carrier has to be 0.7 eV lower to count, and one with a carrier trapped elsewhere 0.5 eV. Charges that weren't tried can be lower, as the film itself can trap further carriers. A bond is any contact within 0.45 Å of the covalent radii's sum that no third atom bridges at over 80°. But two cations, or two anions, that have two N or O neighbours in common count as bonded only if they share a filled orbital near the gap. Formation energies have the Fermi level at the method's own valence edge, and exchange atoms with fcc Ag. They leave out what the glass itself gained, where undoing the defect shows a gain. If the Ag held all the change, its formal valence would be the charge.", "charges_tried": ["+3", "+2", "+1", "0", "−1"], "sites": 6, "levels": [{"charges": "+3/+2", "above_valence_edge_in_hse06_ev": null, "below_conduction_edge_in_hse06_ev": null, "above_valence_edge_by_site_in_hse06_ev": [0.76, 0.32, -0.41, null, 1.46, 0.01], "above_valence_edge_where_all_carriers_are_on_or_beside_the_defect_in_hse06_ev": {"mean": -0.04, "standard_deviation": 0.51, "sites": 2}, "above_valence_edge_in_r2scan_ev": null, "notes_on_hse06": ["At 2 of the 6 sites a carrier lies mainly on the film's atoms beyond the defect's first neighbours at charge +3, in a trap that the film has anyway or that the defect made.", "At 1 of the 6 sites it lies below the valence edge, so charge +3 is at best metastable.", "At 1 of the 6 sites there is no value, as our model of point charges can't reliably place the carriers of charge +3.", "At 1 of the 6 sites a carrier lies mainly on the film's atoms beyond the defect's first neighbours at charge +3 and +2, in a trap that the film has anyway or that the defect made.", "At 1 of the 6 sites neither charge is the lowest anywhere in the gap."]}, {"charges": "+2/+1", "above_valence_edge_in_hse06_ev": {"mean": 0.14, "standard_deviation": 0.5, "sites": 6}, "below_conduction_edge_in_hse06_ev": {"mean": 3.38, "standard_deviation": 0.56, "sites": 6}, "above_valence_edge_by_site_in_hse06_ev": [-0.1, 0.78, -0.35, -0.05, 0.78, -0.2], "above_valence_edge_where_all_carriers_are_on_or_beside_the_defect_in_hse06_ev": {"mean": 0.01, "standard_deviation": 0.44, "sites": 5}, "above_valence_edge_in_r2scan_ev": {"mean": -0.3, "standard_deviation": 0.44, "sites": 6}, "notes_on_hse06": ["At 4 of the 6 sites it lies below the valence edge, so charge +2 is at best metastable.", "At 1 of the 6 sites the spin changes on the atoms beside the Ag, and hardly on the Ag itself.", "At 1 of the 6 sites a carrier lies mainly on the film's atoms beyond the defect's first neighbours at charge +2, in a trap that the film has anyway or that the defect made."]}, {"charges": "+1/0", "above_valence_edge_in_hse06_ev": {"mean": 2.9, "standard_deviation": 0.49, "sites": 6}, "below_conduction_edge_in_hse06_ev": {"mean": 0.61, "standard_deviation": 0.46, "sites": 6}, "above_valence_edge_by_site_in_hse06_ev": [2.85, 3.18, 3.05, 3.19, 1.94, 3.21], "above_valence_edge_where_all_carriers_are_on_or_beside_the_defect_in_hse06_ev": {"mean": 2.66, "standard_deviation": 0.65, "sites": 3}, "above_valence_edge_in_r2scan_ev": {"mean": 2.24, "standard_deviation": 0.48, "sites": 6}, "notes_on_hse06": ["At 3 of the 6 sites a carrier lies mainly on the film's atoms beyond the defect's first neighbours at charge 0, in a trap that the film has anyway or that the defect made."]}, {"charges": "0/−1", "above_valence_edge_in_hse06_ev": {"mean": 2.74, "standard_deviation": 0.51, "sites": 6}, "below_conduction_edge_in_hse06_ev": {"mean": 0.77, "standard_deviation": 0.47, "sites": 6}, "above_valence_edge_by_site_in_hse06_ev": [2.95, 3.52, 2.81, 2.69, 1.98, 2.51], "above_valence_edge_where_all_carriers_are_on_or_beside_the_defect_in_hse06_ev": {"mean": 2.54, "standard_deviation": 0.5, "sites": 3}, "above_valence_edge_in_r2scan_ev": {"mean": 2.2, "standard_deviation": 0.51, "sites": 6}, "notes_on_hse06": ["At 3 of the 6 sites a carrier lies mainly on the film's atoms beyond the defect's first neighbours at charge 0 and −1, in a trap that the film has anyway or that the defect made.", "At 1 of the 6 sites it lies above the conduction edge, so charge −1 is at best metastable."]}, {"charges": "+3/+1", "above_valence_edge_in_hse06_ev": null, "below_conduction_edge_in_hse06_ev": null, "above_valence_edge_by_site_in_hse06_ev": [0.33, 0.55, -0.38, null, 1.12, -0.1], "above_valence_edge_where_all_carriers_are_on_or_beside_the_defect_in_hse06_ev": {"mean": 0.09, "standard_deviation": 0.66, "sites": 2}, "above_valence_edge_in_r2scan_ev": null, "notes_on_hse06": ["At 3 of the 6 sites a carrier lies mainly on the film's atoms beyond the defect's first neighbours at charge +3, in a trap that the film has anyway or that the defect made.", "At 2 of the 6 sites it lies below the valence edge, so charge +3 is at best metastable.", "At 1 of the 6 sites there is no value, as our model of point charges can't reliably place the carriers of charge +3."]}, {"charges": "+1/−1", "above_valence_edge_in_hse06_ev": {"mean": 2.82, "standard_deviation": 0.46, "sites": 6}, "below_conduction_edge_in_hse06_ev": {"mean": 0.69, "standard_deviation": 0.43, "sites": 6}, "above_valence_edge_by_site_in_hse06_ev": [2.9, 3.35, 2.93, 2.94, 1.96, 2.86], "above_valence_edge_where_all_carriers_are_on_or_beside_the_defect_in_hse06_ev": {"mean": 2.6, "standard_deviation": 0.56, "sites": 3}, "above_valence_edge_in_r2scan_ev": {"mean": 2.22, "standard_deviation": 0.46, "sites": 6}, "notes_on_hse06": ["At 3 of the 6 sites a carrier lies mainly on the film's atoms beyond the defect's first neighbours at charge −1, in a trap that the film has anyway or that the defect made."]}], "vertical_levels": [{"from_charge": "+3", "to_charge": "+2", "above_valence_edge_in_hse06_ev": {"mean": 0.87, "standard_deviation": 0.32, "sites": 2}, "below_conduction_edge_in_hse06_ev": {"mean": 2.58, "standard_deviation": 0.27, "sites": 2}, "above_valence_edge_by_site_in_hse06_ev": [null, 1.1, 0.65, null, null, null], "notes_on_hse06": ["At 4 of the 6 sites there is no value, as a carrier lay away from the defect, the orbital nearest the gap wasn't the defect's, the changed state wasn't found on it, a calculation failed, or a relaxed state is in doubt. Any mean leaves such sites out."]}, {"from_charge": "+2", "to_charge": "+3", "above_valence_edge_in_hse06_ev": {"mean": -0.78, "standard_deviation": 0.34, "sites": 2}, "below_conduction_edge_in_hse06_ev": {"mean": 4.26, "standard_deviation": 0.32, "sites": 2}, "above_valence_edge_by_site_in_hse06_ev": [null, -0.54, null, null, null, -1.02], "notes_on_hse06": ["At 4 of the 6 sites there is no value, as a carrier lay away from the defect, the orbital nearest the gap wasn't the defect's, the changed state wasn't found on it, a calculation failed, or a relaxed state is in doubt. Any mean leaves such sites out.", "At 2 of the 6 sites it lies within the valence band."]}, {"from_charge": "+2", "to_charge": "+1", "above_valence_edge_in_hse06_ev": {"mean": 0.81, "standard_deviation": 0.55, "sites": 5}, "below_conduction_edge_in_hse06_ev": {"mean": 2.73, "standard_deviation": 0.57, "sites": 5}, "above_valence_edge_by_site_in_hse06_ev": [0.71, 1.76, 0.33, 0.61, null, 0.66], "notes_on_hse06": ["At 1 of the 6 sites there is no value, as a carrier lay away from the defect, the orbital nearest the gap wasn't the defect's, the changed state wasn't found on it, or a calculation failed. Any mean leaves such sites out."]}, {"from_charge": "+1", "to_charge": "+2", "above_valence_edge_in_hse06_ev": {"mean": -0.54, "standard_deviation": 0.43, "sites": 3}, "below_conduction_edge_in_hse06_ev": {"mean": 4.05, "standard_deviation": 0.42, "sites": 3}, "above_valence_edge_by_site_in_hse06_ev": [null, -0.08, -0.92, -0.64, null, null], "notes_on_hse06": ["At 3 of the 6 sites there is no value, as a carrier lay away from the defect, the orbital nearest the gap wasn't the defect's, the changed state wasn't found on it, or a calculation failed. Any mean leaves such sites out.", "At 3 of the 6 sites it lies within the valence band."]}, {"from_charge": "+1", "to_charge": "0", "above_valence_edge_in_hse06_ev": {"mean": 3.87, "sites": 1}, "below_conduction_edge_in_hse06_ev": {"mean": -0.14, "sites": 1}, "above_valence_edge_by_site_in_hse06_ev": [3.87, null, null, null, null, null], "notes_on_hse06": ["At 1 of the 6 sites it lies within the conduction band.", "At 5 of the 6 sites there is no value, as a carrier lay away from the defect, the orbital nearest the gap wasn't the defect's, the changed state wasn't found on it, or a calculation failed. Any mean leaves such sites out."]}, {"from_charge": "0", "to_charge": "+1", "above_valence_edge_in_hse06_ev": {"mean": 1.54, "standard_deviation": 0.59, "sites": 3}, "below_conduction_edge_in_hse06_ev": {"mean": 2.03, "standard_deviation": 0.45, "sites": 3}, "above_valence_edge_by_site_in_hse06_ev": [1.81, null, null, 1.96, 0.86, null], "notes_on_hse06": ["At 3 of the 6 sites there is no value, as a carrier lay away from the defect, the orbital nearest the gap wasn't the defect's, the changed state wasn't found on it, or a calculation failed. Any mean leaves such sites out."]}, {"from_charge": "0", "to_charge": "−1", "above_valence_edge_in_hse06_ev": {"mean": 3.45, "standard_deviation": 0.57, "sites": 3}, "below_conduction_edge_in_hse06_ev": {"mean": 0.12, "standard_deviation": 0.43, "sites": 3}, "above_valence_edge_by_site_in_hse06_ev": [3.7, null, null, 3.86, 2.8, null], "notes_on_hse06": ["At 3 of the 6 sites there is no value, as a carrier lay away from the defect, the orbital nearest the gap wasn't the defect's, the changed state wasn't found on it, or a calculation failed. Any mean leaves such sites out.", "At 1 of the 6 sites it lies within the conduction band."]}, {"from_charge": "−1", "to_charge": "0", "above_valence_edge_in_hse06_ev": {"mean": 1.59, "standard_deviation": 0.51, "sites": 3}, "below_conduction_edge_in_hse06_ev": {"mean": 1.98, "standard_deviation": 0.37, "sites": 3}, "above_valence_edge_by_site_in_hse06_ev": [2.17, null, null, 1.38, 1.21, null], "notes_on_hse06": ["At 3 of the 6 sites there is no value, as a carrier lay away from the defect, the orbital nearest the gap wasn't the defect's, the changed state wasn't found on it, or a calculation failed. Any mean leaves such sites out."]}], "u_by_charge_in_hse06_ev": {"+2": {"mean": 0.26, "standard_deviation": 0.29, "sites": 2}, "+1": {"mean": 3.25, "sites": 1}, "0": {"mean": -0.12, "standard_deviation": 0.33, "sites": 3}}, "states_in_hse06": [{"charge": "+3", "sites_by_where_its_carriers_lie": {"some trapped elsewhere in the film": 4, "on or beside the defect": 2}, "sites_where_it_is_the_lowest_of_the_charges_tried_somewhere_in_the_gap": 3, "sites_where_the_lowest_charge_is_unknown_as_one_has_no_energy": 1, "sites_by_unpaired_electrons": {"0": 5, "2": 1}, "sites_by_element_with_most_spin": {"N": 1}, "sites_with_a_new_bond_between_anions": {"N–N": 3}, "the_guests_spin_and_bonds_are_of": "the 2 of these sites with no carrier elsewhere", "bonds_of_the_added_Ag": {"N": {"mean_number": 4.0, "mean_length_angstrom": 2.12}, "Al": {"mean_number": 0.5, "mean_length_angstrom": 2.53}}, "formation_energy_in_r2scan_ev": null}, {"charge": "+2", "sites_by_where_its_carriers_lie": {"on or beside the defect": 5, "some trapped elsewhere in the film": 1}, "sites_where_it_is_the_lowest_of_the_charges_tried_somewhere_in_the_gap": 1, "sites_where_the_lowest_charge_is_unknown_as_one_has_no_energy": 1, "sites_by_unpaired_electrons": {"1": 6}, "sites_by_element_with_most_spin": {"N": 4, "Ag": 2}, "sites_with_a_new_bond_between_anions": {"N–N": 1}, "the_guests_spin_and_bonds_are_of": "the 5 of these sites with no carrier elsewhere", "spin_on_the_added_Ag_where_the_state_has_unpaired_electrons": {"mean": 0.19, "standard_deviation": 0.08, "sites": 5}, "bonds_of_the_added_Ag": {"N": {"mean_number": 3.8, "mean_length_angstrom": 2.3}, "Al": {"mean_number": 1.4, "mean_length_angstrom": 2.64}}, "formation_energy_in_r2scan_ev": {"mean": 2.01, "standard_deviation": 0.82, "sites": 6}}, {"charge": "+1", "sites_by_where_its_carriers_lie": {"on or beside the defect": 6}, "sites_where_it_is_the_lowest_of_the_charges_tried_somewhere_in_the_gap": 5, "sites_where_the_lowest_charge_is_unknown_as_one_has_no_energy": 1, "sites_by_unpaired_electrons": {"0": 6}, "bonds_of_the_added_Ag": {"N": {"mean_number": 2.8, "mean_length_angstrom": 2.25}, "Al": {"mean_number": 2.2, "mean_length_angstrom": 2.69}}, "formation_energy_in_r2scan_ev": {"mean": 1.7, "standard_deviation": 0.7, "sites": 6}}, {"charge": "0", "sites_by_where_its_carriers_lie": {"on or beside the defect": 3, "some trapped elsewhere in the film": 3}, "sites_where_it_is_the_lowest_of_the_charges_tried_somewhere_in_the_gap": 3, "sites_where_the_lowest_charge_is_unknown_as_one_has_no_energy": 1, "sites_by_unpaired_electrons": {"1": 6}, "sites_by_element_with_most_spin": {"Al": 4, "Ag": 2}, "the_guests_spin_and_bonds_are_of": "the 3 of these sites with no carrier elsewhere", "spin_on_the_added_Ag_where_the_state_has_unpaired_electrons": {"mean": 0.22, "standard_deviation": 0.06, "sites": 3}, "bonds_of_the_added_Ag": {"Al": {"mean_number": 3.0, "mean_length_angstrom": 2.62}, "N": {"mean_number": 2.3, "mean_length_angstrom": 2.31}}, "formation_energy_in_r2scan_ev": {"mean": 3.94, "standard_deviation": 1.01, "sites": 6}}, {"charge": "−1", "sites_by_where_its_carriers_lie": {"on or beside the defect": 3, "some trapped elsewhere in the film": 3}, "sites_where_it_is_the_lowest_of_the_charges_tried_somewhere_in_the_gap": 4, "sites_where_the_lowest_charge_is_unknown_as_one_has_no_energy": 1, "sites_by_unpaired_electrons": {"0": 6}, "the_guests_spin_and_bonds_are_of": "the 3 of these sites with no carrier elsewhere", "bonds_of_the_added_Ag": {"Al": {"mean_number": 4.0, "mean_length_angstrom": 2.67}, "N": {"mean_number": 1.7, "mean_length_angstrom": 2.29}}, "formation_energy_in_r2scan_ev": {"mean": 6.15, "standard_deviation": 1.48, "sites": 6}}], "film": {"cells": 6, "atoms_in_a_cell": {"Al": 54, "N": 54}, "atoms_of_all_its_cells_by_number_of_bonds_in_r2scan": {"Al": {"3": 6, "4": 301, "5": 17}, "N": {"3": 14, "4": 291, "5": 19}}, "density_in_r2scan_rvv10_g_per_cm3": 3.12, "static_dielectric_constant_in_r2scan": 9.81, "electronic_dielectric_constant_in_r2scan": 4.37, "gap_in_hse06_ev": 3.52, "gap_in_r2scan_ev": 2.77, "cells_found_to_trap_one_hole_stably_with_nothing_added_in_hse06": "6 of 6", "level_of_that_hole_above_valence_edge_in_hse06_ev": {"mean": 0.6, "standard_deviation": 0.09, "sites": 6}, "cells_found_to_trap_one_electron_stably_with_nothing_added_in_hse06": "5 of 6", "level_of_that_electron_above_valence_edge_in_hse06_ev": {"mean": 3.32, "standard_deviation": 0.23, "sites": 6}}, "run_times": ["a batch of r²SCAN relaxations in our DFT code, 157 runs (108 to 109 atoms): 9 to 557 s each on 16 vCPUs (AMD EPYC, Intel Xeon).", "a batch of r²SCAN single points in our DFT code, 6 runs (108 atoms): 7 to 10 s each on 16 vCPUs (AMD EPYC).", "a batch of HSE06 relaxations in our DFT code, 44 runs (108 to 109 atoms): 36 to 764 s each on 16 vCPUs (AMD EPYC).", "a batch of HSE06 single points in our DFT code, 12 runs (108 to 109 atoms): 16 to 449 s each on 16 vCPUs (AMD EPYC).", "a further r²SCAN relaxation in our DFT code, 4 runs (109 atoms): 45 to 271 s each on 16 vCPUs (Intel Xeon).", "a further HSE06 relaxation in our DFT code, 5 runs (109 atoms): 55 to 193 s each on 16 vCPUs (Intel Xeon).", "a further r²SCAN relaxation in our DFT code, 8 runs (109 atoms): 124 to 448 s each on 4 vCPUs (Intel Xeon).", "a further HSE06 single point in our DFT code (109 atoms): 342 s on 8 vCPUs (Intel Xeon).", "a further HSE06 single point in our DFT code, with no result (109 atoms): 3 s on 8 vCPUs (Intel Xeon).", "a further HSE06 single point in our DFT code (109 atoms): 269 s on 16 vCPUs (Intel Xeon)."]}